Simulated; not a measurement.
{"formula": "YTiRuSi2", "space_group": "I-4m2", "property": "surface energy and work function", "of": {"face": "(0 0 1)", "termination": "half a plane of Y, with Si at 1.21 Å beneath it as cut"}, "method": {"name": "r²SCAN on a slab", "program": "dft", "known_error": "In our r²SCAN tests, work functions were 0.2 eV too low on average and up to 0.7 (37 faces of 16 crystals), and five elements' mean surface energies within 21% of measurement; compounds' are untested."}, "notes": ["The surface stress is rough: in our test on one face of a metal, it went from 0.8 to 1.9 N/m with the mesh and the thickness.", "The cut leaves half of one plane on each side, and a face that ends in a whole plane can have very different values.", "The cut breaks 25.2 Y–Si (3.06 Å), 12.6 Y–Ru (3.36 Å), 12.6 Y–Ti (3.36 Å) and 6.3 Si–Si (2.41 Å) bonds per nm², for the two new faces together.", "The slab is bare and stoichiometric. A learned potential (PET-OMat) chose its cut and starting positions, from which r²SCAN relaxed it. A reconstruction may have been missed, and no other thickness was tried."], "values": {"surface_energy_J_per_m2": 2.08, "work_function_eV": 2.61, "tensile_surface_stress_averaged_over_directions_N_per_m": 1.3, "outer_atoms_move_out_from_slab_middle_A": {"Y": -0.3}}, "structure": {"cell": {"a": 3.982, "c": 10.809}, "sites": [["Y", "2a", 0, 0, 0], ["Ti", "2c", 0, 0.5, 0.25], ["Ru", "2d", 0, 0.5, 0.75], ["Si", "4e", 0, 0, 0.3885]], "relaxed_in": "r²SCAN", "starting_structure": "a calculated one from the Alexandria database", "slab": {"atoms": 30, "thickness_A": 16.2, "surface_cell": {"a": 5.63, "b": 5.63, "gamma": 90.0}}}, "ground_state": {"method": "r²SCAN", "program": "dft", "energy_above_hull_meV_per_atom": 24, "magnetic_order": "none"}, "notes_on_the_results": {"notes": ["Another cut of this face gives 2.07 J/m², as the mean of its two sides.", "Another cut of this face gives 1.82 J/m², as the mean of its two sides.", "Another cut of this face gives 2.05 J/m², as the mean of its two sides."]}, "run_times": {"this_property": ["The learned potential PET-OMat, first guess at the structure, which DFT may not use (5 atoms): 8 s on 4 vCPUs (Intel Xeon).", "The learned potential PET-OMat, screening and relaxations of candidate slabs, 3 runs (at most 112 atoms): from 27 s (1 face) to 3.2 min (12 faces) on 16 vCPUs, summing to 4.2 min.", "r²SCAN relaxation in a fixed cell, 6 runs (cell with vacuum): from 24 s (15 atoms, 100 k-points, 5 steps) to 87 s (30 atoms, 50 k-points, 10 steps) on 16 vCPUs, summing to 4.3 min.", "r²SCAN single point, 8 runs: from 14 s (10 atoms, 1,200 k-points) to 64 s (30 atoms, 100 k-points, cell with vacuum) on 16 vCPUs, summing to 4.9 min.", "r²SCAN single point, 3 runs (5 atoms): from 79 s (2,352 k-points) to 2.1 min (2,340 k-points) on 4 vCPUs (Intel Xeon), summing to 5.3 min.", "Together these used 4.0 vCPU-hours.", "These runs were for 6 cuts of its faces together."]}}